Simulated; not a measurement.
{"formula": "Y4GaAsSe2", "space_group": "P2/m", "property": "Bader charges", "method": {"name": "r²SCAN, with Bader's analysis of the density", "program": "our DFT code", "known_error": "In our tests on over 100 crystals, our DFT code's and VASP's mean charges of an element differed by 0.01 e in the median, and by about 0.3 e at most, in perchlorates, where our DFT code's match a calculation with all the electrons."}, "notes": ["Sites are numbered by element in the order of the structure's list, and are given only where an element's atoms differ by 0.05 e or more.", "A Bader charge is not an oxidation state: in a salt it's usually smaller, and in an alloy it also counts how the atoms share the space.", "Our own script averages the atoms' charges, and gives any maximum of the density on a bond between two like atoms of a non-metal or metalloid to those atoms.", "Electrons between the atoms, as in an electride, count as an atom's unless the density has a maximum there."], "values": {"mean_charges_e": {"Y": 1.74, "Ga": -2.01, "As": -1.92, "Se": -1.51}, "charges_of_unlike_sites_e": {"Y1": 1.77, "Y2": 1.71}, "mean_basin_volumes_Å3": {"Y": 16.3, "Ga": 34.0, "As": 33.5, "Se": 32.9}}, "structure": {"cell": {"a": 7.19, "b": 4.043, "c": 7.213, "beta": 108.79}, "sites": [["Y", "2m", 0.251, 0, 0.7644], ["Y", "2n", 0.2476, 0.5, 0.242], ["Ga", "1a", 0, 0, 0], ["As", "1e", 0.5, 0.5, 0], ["Se", "1f", 0, 0.5, 0.5], ["Se", "1g", 0.5, 0, 0.5]], "relaxed_in": "r²SCAN", "starting_structure": "a calculated one from the Alexandria database"}, "ground_state": {"method": "r²SCAN", "program": "our DFT code", "energy_above_hull_meV_per_atom": 33, "magnetic_order": "none"}, "run_times": {"this_property": ["Our DFT code, r²SCAN single point with Bader charges (8 atoms, 420 k-points): 13 s on 16 vCPUs (AMD EPYC)."]}}